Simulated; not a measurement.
{"formula": "Ac2NHTe", "space_group": "I-4m2", "property": "refractive index and optical absorption", "method": {"name": "r²SCAN with spin–orbit coupling, by independent particles, with the shift that would give HSE06's gap without the coupling, and without excitons, local fields or phonons", "program": "dft", "known_error": "In our tests it missed 15 measured gaps of compounds of Tl, Pb or Bi by 0.4 eV on average, mostly too low, and eight refractive indices were 4% too high."}, "notes": ["Each transition is smeared by 0.1 eV, which limits how well an onset is placed.", "The onsets share the error of HSE06's gap. In our tests on 150 semiconductors to which it gave 1 to 4 eV, HSE06 missed the measured gap by 0.3 eV on average, and was up to about 1 eV too narrow in ionic ones."], "caution": "Some of these results are doubtful; see the notes after them.", "values": {"refractive_index_at_long_wavelengths": 2.64, "electronic_permittivity": 6.98, "refractive_index_at_589_nm": 2.86, "refractive_index_at_589_nm_by_polarisation": {"across c": 2.87, "along c": 2.86}, "birefringence_at_long_wavelengths": 0.034, "birefringence_at_589_nm": 0.011, "abbe_number": null, "onset_of_direct_absorption_at_1_per_μm_eV": 1.98, "onset_above_band_gap_eV": 0.55, "onset_of_direct_absorption_at_10_per_μm_eV": 3.28, "direct_absorption_at_589_nm_per_μm": 1.3, "efficiency_of_an_ideal_solar_cell_0.5_μm_thick_by_direct_absorption_percent": 18.5}, "structure": {"cell": {"a": 4.191, "c": 13.946}, "sites": [["Ac", "4e", 0, 0, 0.3478], ["N", "2c", 0, 0.5, 0.25], ["H", "2d", 0, 0.5, 0.75], ["Te", "2a", 0, 0, 0]], "relaxed_in": "r²SCAN", "starting_structure": "a calculated one from the Alexandria database"}, "ground_state": {"method": "r²SCAN", "program": "dft", "energy_above_hull_meV_per_atom": 0, "magnetic_order": "none"}, "notes_on_the_results": {"notes": ["Every transition is moved up by 0.39 eV, which without the coupling would make the least direct gap 1.74 eV, as in HSE06. The coupling narrows r²SCAN's least direct gap by 0.30 eV, to 1.04 eV, which the shift makes 1.43 eV. It narrows r²SCAN's band gap by 0.04 eV, and the same change turns the 1.47 eV in HSE06 into 1.43 eV.", "Direct absorption that is under 1 per μm, but can still matter in a thick piece, begins at the least direct gap of 1.43 eV.", "Some polarisation reaches 1 per μm at 1.90 eV, and at 2.18 eV all of them do, a spread of 0.28 eV. By axis, it is first reached at 1.90 eV across c and 2.18 eV along c.", "Up to 8 eV, the mean ε₂, smoothed by 0.1 eV, has a peak of 12 at 5.4 eV.", "Light of 589 nm lies above the direct gap, so the index there is the real part of a complex one, which we haven't tested and which can change fast with the wavelength. The mean index rises by 0.1492 from 656 to 486 nm, for an Abbe number of 12.5, which doesn't count, since the crystal absorbs at or near those wavelengths.", "Sunlight (AM1.5G) offers 31.6 mA/cm² above the band gap of 1.43 eV, of which a film 500 nm thick on a mirror, with no reflection at its front, absorbs 18.0. With only the radiative loss of a perfect absorber with that gap, a film's efficiency would be 18.5%.", "Without the coupling, by the same functional and shift, absorption would reach 1 per μm at 2.00 eV, which is 0.53 eV above its band gap of 1.47 eV; the spread between polarisations would be 1.04 eV; at 589 nm the absorption would be 1.0 per μm and the index 2.84; a film's efficiency would be 15.0%.", "The remaining notes are on the crystal's structure and ground state.", "Without spin–orbit coupling, a narrow gap in r²SCAN of a compound of Sb, Te, Hg or Tl can be too wide as well as too narrow."]}, "run_times": {"this_property": ["r²SCAN single point (5 atoms, 72 k-points): 5 s on 4 vCPUs (Intel Xeon).", "HSE06 single point with band energies (5 atoms, 147 k-points, bands at 4 k-points): 21 s on 16 vCPUs (AMD EPYC).", "r²SCAN+SOC single point with band energies (5 atoms, 147 k-points, with a search for the band edges over many further k-points): 33 s on 16 vCPUs (Intel Xeon).", "r²SCAN+SOC single point with independent-particle optics (5 atoms, 486 k-points, 31,104-point k-mesh for the optics, 96 empty bands): 23 min on 32 vCPUs (AMD EPYC).", "r²SCAN single point with independent-particle optics (5 atoms, 486 k-points, 31,104-point k-mesh for the optics, 48 empty bands): 4.5 min on 16 vCPUs (AMD EPYC).", "r²SCAN single point with independent-particle optics (5 atoms, 288 k-points, 48 empty bands, k·p interpolation between the k-points): 2.3 min on 4 vCPUs (AMD EPYC).", "Together these used 14 vCPU-hours."]}}